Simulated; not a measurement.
{"material": "LaPd₅ on O-terminated diamond(001)", "family": "contacts to diamond", "design": {"semiconductor": "diamond", "face": "(001)", "contact": "LaPd5", "termination": "O"}, "name": "LaPd₅ on O-terminated diamond(001)", "semiconductor": "diamond", "semiconductor_face": "(001)", "contact": "LaPd5", "contact_structure": "relaxed from COD 1522597", "contact_space_group": "P6/mmm", "spin": "none, so any magnetic order is left out", "terminating_element": "O", "segregated_element": null, "method": "Periodic cells of alternating semiconductor and contact, each with two interfaces and its own orientation of the contact, which takes the strain. The learned potential PET-MAD chose each cell's endings and arrangement. Our DFT code then relaxed all but the semiconductor's middle in r²SCAN (PAW, 480 eV). A barrier joins r²SCAN's Fermi level to the bulk's HSE06 band edges through the electrostatic potential in that middle, with spin–orbit coupling in the valence edge. It and the interface energy are means of the cell's two interfaces. The interface energy is against the bulk semiconductor and the strained contact, whose strain energy is the learned potential's, at the chemical potentials given, which are in the middle of any range that is left free, and against the pure element for any added atoms. That with no reservoir has each cell at the potentials that favour it least, of those that the two crystals allow. A relaxation has settled once its forces are under 0.12 eV/Å and the next step promises under 0.03 eV, or once they are under 0.35 eV/Å and two steps have gained under 0.03 eV.", "check_against_measurements": {"summary": "This method failed its comparison with measurements on such contacts. Against published hole barriers of 38 contacts on bare or terminated diamond, it was 0.62 eV off (root mean square), and 0.31 eV too high on average. The difference between two contacts or terminations was 0.66 eV off, which ties with the 0.67 eV of predicting none. Compounds and interface energies are unchecked. That comparison came before terminated faces were made to keep their order, and a rerun of most of those cases was no better. The calculated gap is 5.30 eV, against a measured 5.47 (as quoted by Baumann and Nemanich, Journal of Applied Physics 83, 2072, 1998). So these values are this method's, and aren't known to be a real contact's.", "properties": {}}, "notes": ["the interface energy includes the added atoms' binding, against their own gas or crystal, so it can be negative", "every interface is clean and at 0 K; the search lets the outer 3 to 4 Å of each crystal mix, which for a reactive metal can take up most or all of the contact, as that may be only 11 Å thick", "the search is short and can miss the lowest arrangement, and the barriers have no image lowering or band bending", "the k-mesh is shifted to leave out the zone's centre, so states at a band's very edge aren't sampled; a negative barrier means that the Fermi level lies in the band, and its size is rough", "VASP supplied the band edges' small steps from the k-mesh to the true extrema, and the spin–orbit shift", "each face has one terminating atom for each of its outer atoms, and the search favoured arrangements that keep that layer on it under the contact"], "electron_barrier_eV": 3.57, "hole_barrier_eV": 1.72, "hse06_band_gap_eV": 5.3, "interface_energy_J_per_m2": -2.14, "interface_energy_with_no_reservoir_J_per_m2": -1.87, "values_are": "means over the cells", "cells_without_a_result": 0, "barrier_standard_error_eV": 0.3, "barrier_standard_error_is": "from the 0.52 eV by which such a contact's cells usually scatter", "chemical_potentials_against_the_elements_eV": {"C": 0.0, "La": -1.82, "Pd": -0.36}, "cells": [{"contact_face": "(10-12)", "contact_strains_percent": [-2.0, -5.8], "area_angstrom2": 50.7, "formula": "C168La7O16Pd30", "electron_barrier_eV": 3.85, "hole_barrier_eV": 1.45, "interface_energy_J_per_m2": -2.4, "rough_electron_barriers_at_the_semiconductors_upper_and_lower_faces_from_the_field_in_its_middle_eV": [3.78, 3.92], "k_mesh": [6, 4, 1], "largest_force_eV_per_angstrom": 0.349, "relaxation_settled": true, "thickest_mixed_layer_angstrom": 0.0, "contact_atoms": 37, "contact_atoms_over_3.6_angstrom_from_the_semiconductors": 30, "structure_from_the_learned_potential": {"lattice_angstrom": [[5.035, 0.0, 0.0], [0.0, 10.071, 0.0], [2.744, 0.913, 35.64]], "species": ["Pd", "Pd", "Pd", "Pd", "Pd", "Pd", "Pd", "Pd", "La", "La", "Pd", "O", "O", "O", "O", "O", "O", "O", "O", "C", "C", "C", "C", "C", "C", "C", "C", "C", "C", "C", "C", "C", "C", "C", "C", "C", "C", "C", "C", "C", "C", "C", "C", "C", "C", "C", "C", "C", "C", "C", "C", "C", "C", "C", "C", "C", "C", "C", "C", "C", "C", "C", "C", "C", "C", "C", "C", "C", "C", "C", "C", "C", "C", "C", "C", "C", "C", "C", "C", "C", "C", "C", "C", "C", "C", "C", "C", "C", "C", "C", "C", "C", "C", "C", "C", "C", "C", "C", "C", "C", "C", "C", "C", "C", "C", "C", "C", "C", "C", "C", "C", "C", "C", "C", "C", "C", "C", "C", "C", "C", "C", "C", "C", "C", "C", "C", "C", "C", "C", "C", "C", "C", "C", "C", "C", "C", "C", "C", "C", "C", "C", "C", "C", "C", "C", "C", "C", "C", "C", "C", "C", "C", "C", "C", "C", "C", "C", "C", "C", "C", "C", "C", "C", "C", "C", "C", "C", "C", "C", "C", "C", "C", "C", "C", "C", "C", "C", "C", "C", "C", "C", "C", "C", "C", "C", "C", "C", "O", "O", "O", "O", "O", "O", "O", "O", "La", "La", "Pd", "Pd", "Pd", "Pd", "Pd", "Pd", "Pd", "Pd", "Pd", "La", "Pd", "Pd", "Pd", "Pd", "Pd", "La", "Pd", "Pd", "Pd", "Pd", "Pd", "La", "Pd", "Pd"], "cartesian_positions_angstrom": [[0.622, 0.57, -14.589], [4.582, 3.037, -14.798], [3.15, -0.066, -14.599], [1.928, 4.561, -14.375], [0.098, 8.195, -13.791], [2.461, 2.161, -13.217], [2.675, 6.941, -13.3], [0.139, 5.853, -12.44], [0.006, 2.913, -11.839], [2.49, 9.348, -11.77], [2.583, 4.718, -11.742], [3.818, 8.849, -10.135], [1.273, 3.75, -10.151], [1.198, 8.84, -10.133], [3.771, 3.746, -10.141], [2.528, 6.338, -9.699], [0.005, 6.266, -9.698], [-0.0, 1.303, -9.681], [2.522, 1.218, -9.691], [4.179, 8.816, -8.868], [3.78, 6.292, -8.859], [0.839, 8.814, -8.865], [1.255, 6.3, -8.872], [1.674, 3.779, -8.878], [3.36, 3.778, -8.868], [1.263, 1.25, -8.848], [3.767, 1.256, -8.84], [3.821, 7.557, -8.014], [1.304, 5.04, -8.023], [1.222, 7.558, -8.018], [3.814, 10.068, -8.002], [1.214, 10.065, -8.005], [3.737, 5.028, -8.009], [1.304, 2.518, -8.018], [3.735, 2.524, -8.006], [2.519, 7.582, -7.152], [0.006, 5.004, -7.155], [5.04, 2.542, -7.153], [2.513, 10.045, -7.149], [-0.002, 0.038, -7.078], [5.04, 7.518, -7.084], [2.516, 5.071, -7.081], [2.514, 2.481, -7.077], [-0.002, 3.774, -6.245], [2.522, 8.816, -6.243], [-0.0, 6.273, -6.222], [5.036, 1.279, -6.216], [2.519, 6.316, -6.222], [2.515, 1.236, -6.218], [2.523, 3.776, -6.216], [5.038, 8.813, -6.22], [3.78, 3.776, -5.338], [1.258, 3.775, -5.346], [1.259, 6.292, -5.335], [3.777, 6.295, -5.334], [3.78, 8.814, -5.342], [3.775, 1.262, -5.336], [1.258, 1.263, -5.331], [1.262, 8.81, -5.344], [3.778, 0.002, -4.449], [1.258, 7.554, -4.448], [1.258, 5.03, -4.45], [3.777, 5.036, -4.448], [3.773, 2.517, -4.446], [1.257, -0.002, -4.45], [3.778, 7.557, -4.448], [1.263, 2.523, -4.446], [2.518, 7.553, -3.561], [2.518, 0.0, -3.561], [2.518, 2.518, -3.561], [2.518, 5.036, -3.561], [0.0, 7.553, -3.561], [0.0, 0.0, -3.561], [0.0, 2.518, -3.561], [5.036, 5.036, -3.561], [2.518, 8.812, -2.67], [2.518, 1.259, -2.67], [2.518, 3.777, -2.67], [2.518, 6.294, -2.67], [0.0, 8.812, -2.67], [0.0, 1.259, -2.67], [5.036, 3.777, -2.67], [5.036, 6.294, -2.67], [3.777, 6.294, -1.78], [3.777, 8.812, -1.78], [3.777, 1.259, -1.78], [3.777, 3.777, -1.78], [1.259, 6.294, -1.78], [1.259, 8.812, -1.78], [1.259, 1.259, -1.78], [1.259, 3.777, -1.78], [3.777, 7.553, -0.89], [3.777, 10.071, -0.89], [3.777, 2.518, -0.89], [3.777, 5.036, -0.89], [1.259, 7.553, -0.89], [1.259, 10.071, -0.89], [1.259, 2.518, -0.89], [1.259, 5.036, -0.89], [0.0, 5.036, 0.0], [0.0, 7.553, 0.0], [0.0, 0.0, 0.0], [0.0, 2.518, 0.0], [2.518, 5.036, 0.0], [2.518, 7.553, 0.0], [2.518, 0.0, 0.0], [2.518, 2.518, 0.0], [0.0, 6.294, 0.89], [0.0, 8.812, 0.89], [0.0, 1.259, 0.89], [5.036, 3.777, 0.89], [2.518, 6.294, 0.89], [2.518, 8.812, 0.89], [2.518, 1.259, 0.89], [2.518, 3.777, 0.89], [1.259, 3.777, 1.78], [1.259, 6.294, 1.78], [1.259, 8.812, 1.78], [1.259, 1.259, 1.78], [3.777, 3.777, 1.78], [3.777, 6.294, 1.78], [3.777, 8.812, 1.78], [3.777, 1.259, 1.78], [1.259, 5.036, 2.67], [1.259, 7.553, 2.67], [1.259, 0.0, 2.67], [1.259, 2.518, 2.67], [3.777, 5.036, 2.67], [3.777, 7.553, 2.67], [3.777, 0.0, 2.67], [3.777, 2.518, 2.67], [2.518, 2.518, 3.561], [2.518, 5.036, 3.561], [2.518, 7.553, 3.561], [2.518, 0.0, 3.561], [5.036, 2.518, 3.561], [5.036, 5.036, 3.561], [5.036, 7.553, 3.561], [0.0, 0.0, 3.561], [-0.005, 1.254, 4.441], [5.036, 3.781, 4.44], [2.523, 3.781, 4.445], [2.52, 1.256, 4.444], [0.002, 8.814, 4.454], [2.529, 6.292, 4.455], [5.038, 6.292, 4.449], [2.523, 8.814, 4.456], [1.259, 3.778, 5.322], [1.257, 1.253, 5.323], [3.776, 1.257, 5.338], [3.782, 3.773, 5.334], [1.264, 6.289, 5.344], [1.262, 8.82, 5.347], [3.78, 8.815, 5.354], [3.786, 6.287, 5.353], [1.26, 2.517, 6.179], [3.778, 2.517, 6.214], [1.258, 7.555, 6.229], [1.256, 0.01, 6.24], [3.776, 0.009, 6.244], [3.778, 7.549, 6.24], [3.773, 5.022, 6.24], [1.262, 5.023, 6.231], [2.488, 2.511, 7.066], [0.032, 2.511, 7.067], [0.002, 7.552, 7.124], [2.516, 7.553, 7.122], [2.524, 0.022, 7.132], [5.025, 0.016, 7.137], [2.524, 5.016, 7.133], [5.03, 5.009, 7.128], [2.52, 1.305, 7.999], [-0.006, 1.302, 8.002], [2.521, 3.726, 8.002], [5.04, 3.723, 8.0], [2.507, 8.823, 8.029], [2.512, 6.29, 8.03], [0.009, 8.816, 8.031], [5.037, 6.285, 8.023], [1.256, 1.32, 8.829], [1.264, 3.725, 8.842], [3.778, 6.283, 8.866], [3.777, 8.819, 8.861], [3.775, 1.674, 8.866], [1.256, 6.287, 8.884], [3.781, 3.349, 8.869], [1.255, 8.825, 8.89], [1.267, 2.515, 9.697], [1.256, 5.043, 9.692], [1.272, 10.073, 9.685], [1.249, 7.554, 9.712], [3.774, 6.258, 10.079], [3.782, 8.819, 10.076], [3.75, 1.259, 10.136], [3.785, 3.757, 10.143], [4.759, 4.662, 11.862], [2.775, 0.332, 11.869], [1.267, 7.851, 12.244], [3.836, 7.366, 12.679], [0.082, 1.617, 12.998], [2.083, 5.627, 13.572], [4.858, 9.329, 14.171], [3.606, 3.502, 14.344], [2.302, 0.912, 14.649], [1.108, 3.424, 14.585], [2.264, 8.168, 14.697], [4.816, 6.596, 15.548], [4.754, 1.475, 15.748], [2.33, 5.095, 16.265], [1.081, 9.483, 16.719], [3.609, 9.354, 16.676], [4.784, 3.858, 16.889], [2.258, 2.36, 17.754], [2.291, 7.369, 17.707], [4.745, 0.871, 18.53], [3.506, 5.265, 18.748], [0.982, 5.351, 18.716], [2.326, 9.697, 19.172], [4.785, 8.111, 19.572], [4.908, 3.191, 19.729], [2.24, 6.74, 20.636]]}, "structure_relaxed_in_r2scan": {"lattice_angstrom": [[5.035, 0.0, 0.0], [0.0, 10.071, 0.0], [2.84, 0.919, 35.597]], "species": ["Pd", "Pd", "Pd", "Pd", "Pd", "Pd", "Pd", "Pd", "La", "La", "Pd", "O", "O", "O", "O", "O", "O", "O", "O", "C", "C", "C", "C", "C", "C", "C", "C", "C", "C", "C", "C", "C", "C", "C", "C", "C", "C", "C", "C", "C", "C", "C", "C", "C", "C", "C", "C", "C", "C", "C", "C", "C", "C", "C", "C", "C", "C", "C", "C", "C", "C", "C", "C", "C", "C", "C", "C", "C", "C", "C", "C", "C", "C", "C", "C", "C", "C", "C", "C", "C", "C", "C", "C", "C", "C", "C", "C", "C", "C", "C", "C", "C", "C", "C", "C", "C", "C", "C", "C", "C", "C", "C", "C", "C", "C", "C", "C", "C", "C", "C", "C", "C", "C", "C", "C", "C", "C", "C", "C", "C", "C", "C", "C", "C", "C", "C", "C", "C", "C", "C", "C", "C", "C", "C", "C", "C", "C", "C", "C", "C", "C", "C", "C", "C", "C", "C", "C", "C", "C", "C", "C", "C", "C", "C", "C", "C", "C", "C", "C", "C", "C", "C", "C", "C", "C", "C", "C", "C", "C", "C", "C", "C", "C", "C", "C", "C", "C", "C", "C", "C", "C", "C", "C", "C", "C", "C", "C", "O", "O", "O", "O", "O", "O", "O", "O", "La", "La", "Pd", "Pd", "Pd", "Pd", "Pd", "Pd", "Pd", "Pd", "Pd", "La", "Pd", "Pd", "Pd", "Pd", "Pd", "La", "Pd", "Pd", "Pd", "Pd", "Pd", "La", "Pd", "Pd"], "cartesian_positions_angstrom": [[0.519, 0.568, -14.61], [4.538, 2.975, -14.905], [3.036, -0.171, -14.632], [1.912, 4.532, -14.434], [0.063, 8.137, -13.977], [2.498, 2.125, -13.278], [2.635, 6.982, -13.388], [0.174, 5.95, -12.444], [0.036, 3.016, -11.836], [2.498, 9.287, -11.753], [2.638, 4.794, -11.796], [3.822, 8.832, -10.137], [1.292, 3.753, -10.155], [1.206, 8.825, -10.135], [3.772, 3.744, -10.152], [2.521, 6.338, -9.7], [0.004, 6.263, -9.703], [0.004, 1.301, -9.707], [2.52, 1.205, -9.701], [4.192, 8.812, -8.868], [3.779, 6.298, -8.87], [0.843, 8.813, -8.866], [1.254, 6.298, -8.871], [1.674, 3.775, -8.88], [3.373, 3.776, -8.879], [1.266, 1.255, -8.855], [3.777, 1.252, -8.856], [3.815, 7.557, -8.019], [1.298, 5.032, -8.026], [1.218, 7.557, -8.02], [3.819, 10.064, -8.012], [1.218, 10.068, -8.011], [3.74, 5.033, -8.024], [1.304, 2.52, -8.02], [3.735, 2.52, -8.023], [2.516, 7.578, -7.159], [0.001, 5.007, -7.158], [5.035, 2.538, -7.159], [2.519, 10.047, -7.151], [0.0, 0.038, -7.08], [5.035, 7.52, -7.086], [2.518, 5.071, -7.092], [2.52, 2.481, -7.085], [-0.0, 3.772, -6.252], [2.518, 8.81, -6.247], [-0.002, 6.276, -6.229], [5.037, 1.279, -6.22], [2.518, 6.314, -6.228], [2.517, 1.239, -6.221], [2.518, 3.777, -6.226], [5.035, 8.813, -6.219], [3.776, 3.778, -5.346], [1.258, 3.781, -5.347], [1.257, 6.292, -5.342], [3.776, 6.292, -5.34], [3.776, 8.812, -5.341], [3.776, 1.261, -5.335], [1.259, 1.262, -5.332], [1.26, 8.81, -5.342], [3.778, 0.001, -4.45], [1.258, 7.551, -4.451], [1.26, 5.037, -4.45], [3.775, 5.035, -4.451], [3.776, 2.521, -4.45], [1.258, -0.001, -4.45], [3.777, 7.552, -4.451], [1.26, 2.524, -4.45], [2.518, 7.553, -3.561], [2.518, 0.0, -3.561], [2.518, 2.518, -3.561], [2.518, 5.036, -3.561], [0.0, 7.553, -3.561], [0.0, 0.0, -3.561], [0.0, 2.518, -3.561], [5.036, 5.036, -3.561], [2.518, 8.812, -2.67], [2.518, 1.259, -2.67], [2.518, 3.777, -2.67], [2.518, 6.294, -2.67], [0.0, 8.812, -2.67], [0.0, 1.259, -2.67], [5.036, 3.777, -2.67], [5.036, 6.294, -2.67], [3.777, 6.294, -1.78], [3.777, 8.812, -1.78], [3.777, 1.259, -1.78], [3.777, 3.777, -1.78], [1.259, 6.294, -1.78], [1.259, 8.812, -1.78], [1.259, 1.259, -1.78], [1.259, 3.777, -1.78], [3.777, 7.553, -0.89], [3.777, 10.071, -0.89], [3.777, 2.518, -0.89], [3.777, 5.036, -0.89], [1.259, 7.553, -0.89], [1.259, 10.071, -0.89], [1.259, 2.518, -0.89], [1.259, 5.036, -0.89], [0.0, 5.036, 0.0], [0.0, 7.553, 0.0], [0.0, 0.0, 0.0], [0.0, 2.518, 0.0], [2.518, 5.036, 0.0], [2.518, 7.553, 0.0], [2.518, 0.0, 0.0], [2.518, 2.518, 0.0], [0.0, 6.294, 0.89], [0.0, 8.812, 0.89], [0.0, 1.259, 0.89], [5.036, 3.777, 0.89], [2.518, 6.294, 0.89], [2.518, 8.812, 0.89], [2.518, 1.259, 0.89], [2.518, 3.777, 0.89], [1.259, 3.777, 1.78], [1.259, 6.294, 1.78], [1.259, 8.812, 1.78], [1.259, 1.259, 1.78], [3.777, 3.777, 1.78], [3.777, 6.294, 1.78], [3.777, 8.812, 1.78], [3.777, 1.259, 1.78], [1.259, 5.036, 2.67], [1.259, 7.553, 2.67], [1.259, 0.0, 2.67], [1.259, 2.518, 2.67], [3.777, 5.036, 2.67], [3.777, 7.553, 2.67], [3.777, 0.0, 2.67], [3.777, 2.518, 2.67], [2.518, 2.518, 3.561], [2.518, 5.036, 3.561], [2.518, 7.553, 3.561], [2.518, 0.0, 3.561], [5.036, 2.518, 3.561], [5.036, 5.036, 3.561], [5.036, 7.553, 3.561], [0.0, 0.0, 3.561], [-0.003, 1.252, 4.449], [5.036, 3.784, 4.449], [2.519, 3.783, 4.448], [2.515, 1.252, 4.45], [-0.0, 8.817, 4.453], [2.521, 6.29, 4.453], [5.037, 6.289, 4.454], [2.519, 8.817, 4.454], [1.26, 3.785, 5.335], [1.256, 1.253, 5.337], [3.774, 1.256, 5.342], [3.776, 3.78, 5.34], [1.261, 6.286, 5.342], [1.26, 8.823, 5.342], [3.777, 8.82, 5.348], [3.778, 6.287, 5.348], [1.261, 2.519, 6.189], [3.776, 2.519, 6.215], [1.262, 7.554, 6.201], [1.26, 0.002, 6.26], [3.772, 0.002, 6.254], [3.778, 7.554, 6.22], [3.778, 5.033, 6.253], [1.256, 5.037, 6.26], [2.49, 2.516, 7.074], [0.03, 2.515, 7.071], [0.028, 7.559, 7.086], [2.493, 7.553, 7.089], [2.536, -0.002, 7.17], [5.013, 0.0, 7.16], [2.538, 5.044, 7.163], [5.014, 5.041, 7.166], [2.524, 1.301, 8.016], [-0.004, 1.298, 8.007], [2.528, 3.739, 8.001], [5.035, 3.734, 8.007], [2.525, 8.766, 8.031], [2.527, 6.336, 8.037], [-0.016, 8.777, 8.03], [5.028, 6.344, 8.026], [1.253, 1.291, 8.844], [1.27, 3.747, 8.84], [3.787, 6.701, 8.92], [3.768, 8.412, 8.924], [3.785, 1.676, 8.868], [1.258, 6.315, 8.858], [3.776, 3.364, 8.856], [1.252, 8.797, 8.851], [1.264, 2.52, 9.689], [1.263, 5.022, 9.682], [1.246, 10.088, 9.683], [1.256, 7.558, 9.707], [3.834, 6.284, 10.186], [3.728, 8.831, 10.185], [3.803, 1.306, 10.135], [3.756, 3.74, 10.12], [4.728, 4.776, 11.71], [2.773, 0.249, 11.71], [1.059, 7.641, 12.214], [3.581, 7.504, 12.134], [0.049, 1.643, 12.917], [2.335, 5.711, 13.626], [4.861, 9.272, 14.023], [3.57, 3.458, 14.336], [2.306, 1.001, 14.586], [1.064, 3.551, 14.43], [2.35, 8.283, 14.447], [4.86, 6.626, 15.476], [4.836, 1.483, 15.643], [2.338, 5.034, 16.253], [1.074, 9.414, 16.546], [3.593, 9.404, 16.516], [4.819, 3.85, 16.823], [2.297, 2.356, 17.677], [2.348, 7.376, 17.602], [4.783, 0.847, 18.414], [3.567, 5.285, 18.678], [1.039, 5.351, 18.643], [2.327, 9.745, 19.016], [4.82, 8.079, 19.426], [4.948, 3.15, 19.648], [2.28, 6.598, 20.654]]}}, {"contact_face": "(20-21)", "contact_strains_percent": [6.7, -0.6], "area_angstrom2": 57.1, "formula": "C162La7O18Pd30", "electron_barrier_eV": 3.47, "hole_barrier_eV": 1.83, "interface_energy_J_per_m2": -2.01, "k_mesh": [6, 4, 1], "largest_force_eV_per_angstrom": 0.131, "relaxation_settled": true, "thickest_mixed_layer_angstrom": 0.0, "contact_atoms": 37, "contact_atoms_over_3.6_angstrom_from_the_semiconductors": 29, "structure_from_the_learned_potential": {"lattice_angstrom": [[2.518, 5.035, 0.0], [-10.071, 2.518, 0.0], [-3.207, 0.099, 31.568]], "species": ["Pd", "Pd", "Pd", "Pd", "Pd", "Pd", "Pd", "Pd", "Pd", "La", "La", "O", "O", "O", "O", "O", "O", "O", "O", "O", "C", "C", "C", "C", "C", "C", "C", "C", "C", "C", "C", "C", "C", "C", "C", "C", "C", "C", "C", "C", "C", "C", "C", "C", "C", "C", "C", "C", "C", "C", "C", "C", "C", "C", "C", "C", "C", "C", "C", "C", "C", "C", "C", "C", "C", "C", "C", "C", "C", "C", "C", "C", "C", "C", "C", "C", "C", "C", "C", "C", "C", "C", "C", "C", "C", "C", "C", "C", "C", "C", "C", "C", "C", "C", "C", "C", "C", "C", "C", "C", "C", "C", "C", "C", "C", "C", "C", "C", "C", "C", "C", "C", "C", "C", "C", "C", "C", "C", "C", "C", "C", "C", "C", "C", "C", "C", "C", "C", "C", "C", "C", "C", "C", "C", "C", "C", "C", "C", "C", "C", "C", "C", "C", "C", "C", "C", "C", "C", "C", "C", "C", "C", "C", "C", "C", "C", "C", "C", "C", "C", "C", "C", "C", "C", "C", "C", "C", "C", "C", "C", "C", "C", "C", "C", "C", "C", "C", "C", "C", "C", "C", "C", "O", "O", "O", "O", "O", "O", "O", "O", "O", "La", "La", "Pd", "Pd", "Pd", "Pd", "Pd", "Pd", "Pd", "Pd", "Pd", "Pd", "La", "Pd", "Pd", "Pd", "Pd", "Pd", "La", "Pd", "Pd", "Pd", "Pd", "Pd", "La", "Pd"], "cartesian_positions_angstrom": [[-4.318, 1.506, -12.243], [-2.943, 3.951, -12.239], [-8.129, 5.413, -12.281], [0.067, 0.593, -12.216], [-5.752, 4.085, -12.028], [-4.077, 6.018, -10.919], [-7.906, 3.36, -10.552], [-1.516, 4.872, -10.183], [-6.719, 6.028, -10.171], [-1.433, 1.294, -10.039], [-4.856, 3.135, -9.419], [-2.764, 2.472, -8.468], [-8.142, 5.021, -8.256], [-6.908, 2.5, -8.234], [-0.436, 2.572, -8.237], [-9.366, 2.553, -8.19], [-5.801, 4.952, -8.058], [0.932, 5.031, -7.95], [-3.6, 5.046, -7.861], [-1.337, 5.021, -7.851], [2.472, 5.027, -7.182], [-7.591, 5.038, -7.17], [-7.412, 2.51, -7.121], [-4.898, 5.029, -7.107], [-3.041, 2.502, -7.083], [-0.137, 2.515, -7.07], [-0.103, 5.022, -7.078], [-2.496, 5.036, -7.022], [-4.599, 2.527, -6.952], [-7.56, 6.296, -6.285], [-7.537, 3.78, -6.305], [-0.029, 1.241, -6.272], [-5.007, 6.296, -6.258], [-2.56, 3.767, -6.192], [-2.617, 1.242, -6.213], [-4.959, 3.766, -6.186], [-0.027, 3.758, -6.222], [-4.992, 1.287, -6.178], [-6.289, 6.292, -5.371], [-8.806, 3.769, -5.371], [-6.278, 3.773, -5.366], [1.253, 3.773, -5.352], [-1.291, 1.266, -5.375], [-3.76, 6.315, -5.338], [-1.277, 3.742, -5.331], [-3.766, 3.809, -5.263], [-3.787, 1.227, -5.257], [-6.292, 5.03, -4.468], [1.252, 5.043, -4.466], [-8.811, 2.512, -4.473], [-8.815, 5.033, -4.466], [-6.288, 2.521, -4.454], [-1.269, 2.501, -4.452], [-3.769, 5.054, -4.42], [-3.773, 2.519, -4.408], [-1.265, 5.015, -4.421], [-7.553, 2.518, -3.561], [-7.553, 5.036, -3.561], [-5.036, 2.518, -3.561], [-5.036, 5.036, -3.561], [-2.518, 2.518, -3.561], [-2.518, 5.036, -3.561], [0.0, 0.0, -3.561], [0.0, 2.518, -3.561], [0.0, 5.036, -3.561], [-7.553, 3.777, -2.67], [-7.553, 6.294, -2.67], [-5.036, 3.777, -2.67], [-5.036, 6.294, -2.67], [-2.518, 3.777, -2.67], [-5.036, 1.259, -2.67], [0.0, 1.259, -2.67], [0.0, 3.777, -2.67], [-2.518, 1.259, -2.67], [-3.777, 6.294, -1.78], [-6.294, 3.777, -1.78], [-3.777, 1.259, -1.78], [-3.777, 3.777, -1.78], [-1.259, 1.259, -1.78], [-1.259, 3.777, -1.78], [-6.294, 6.294, -1.78], [-8.812, 3.777, -1.78], [1.259, 3.777, -1.78], [-6.294, 2.518, -0.89], [-6.294, 5.036, -0.89], [-3.777, 2.518, -0.89], [-3.777, 5.036, -0.89], [-1.259, 2.518, -0.89], [-1.259, 5.036, -0.89], [-8.812, 2.518, -0.89], [1.259, 2.518, -0.89], [1.259, 5.036, -0.89], [-2.518, 5.036, 0.0], [-5.036, 2.518, 0.0], [0.0, 5.036, 0.0], [-2.518, 2.518, 0.0], [0.0, 0.0, 0.0], [0.0, 2.518, 0.0], [-5.036, 5.036, 0.0], [-7.553, 2.518, 0.0], [-7.553, 5.036, 0.0], [-2.518, 6.294, 0.89], [-5.036, 3.777, 0.89], [-2.518, 1.259, 0.89], [-2.518, 3.777, 0.89], [0.0, 1.259, 0.89], [0.0, 3.777, 0.89], [-5.036, 6.294, 0.89], [-7.553, 3.777, 0.89], [-7.553, 6.294, 0.89], [-1.259, 3.777, 1.78], [-3.777, 1.259, 1.78], [1.259, 3.777, 1.78], [-1.259, 1.259, 1.78], [-6.294, 6.294, 1.78], [-8.812, 3.777, 1.78], [-3.777, 3.777, 1.78], [-3.777, 6.294, 1.78], [-6.294, 3.777, 1.78], [-1.259, 5.036, 2.67], [-3.777, 2.518, 2.67], [1.259, 5.036, 2.67], [-1.259, 2.518, 2.67], [-8.812, 2.518, 2.67], [1.259, 2.518, 2.67], [-3.777, 5.036, 2.67], [-6.294, 2.518, 2.67], [-6.294, 5.036, 2.67], [0.0, 2.518, 3.561], [0.0, 5.036, 3.561], [-7.553, 5.036, 3.561], [0.0, 0.0, 3.561], [-5.036, 5.036, 3.561], [-7.553, 2.518, 3.561], [-2.518, 2.518, 3.561], [-2.518, 5.036, 3.561], [-5.036, 2.518, 3.561], [-7.548, 3.78, 4.429], [-5.041, 6.289, 4.427], [-5.046, 3.772, 4.439], [-7.555, 6.301, 4.438], [0.002, 1.269, 4.45], [-0.004, 3.778, 4.463], [-2.522, 6.279, 4.462], [-2.515, 1.264, 4.462], [-2.528, 3.772, 4.459], [-6.3, 3.777, 5.302], [-6.292, 6.304, 5.299], [-8.797, 3.794, 5.321], [-3.794, 6.271, 5.321], [1.266, 3.788, 5.344], [-3.798, 3.765, 5.351], [-1.251, 1.278, 5.357], [-1.267, 3.775, 5.364], [-3.778, 1.239, 5.372], [-6.309, 2.494, 6.163], [-6.297, 5.055, 6.163], [-8.79, 2.538, 6.183], [-8.791, 5.036, 6.23], [1.264, 5.056, 6.238], [-3.812, 4.999, 6.24], [-3.824, 2.513, 6.26], [-1.257, 2.537, 6.28], [-1.264, 5.019, 6.279], [-7.498, 5.042, 7.064], [-7.534, 2.527, 7.051], [-7.503, 7.559, 7.07], [-5.106, 5.016, 7.108], [-5.129, 2.502, 7.135], [-2.548, 5.049, 7.162], [0.053, 2.524, 7.165], [0.031, 5.038, 7.183], [-2.549, 2.531, 7.186], [-7.456, 6.309, 7.913], [-5.07, 6.301, 7.917], [-7.213, 3.773, 7.918], [0.042, 1.236, 7.958], [-2.674, 6.301, 7.985], [-5.544, 3.756, 8.001], [-2.557, 1.267, 8.021], [-2.634, 3.8, 8.035], [0.14, 3.779, 8.103], [-6.253, 6.34, 8.75], [-3.926, 6.295, 8.753], [1.538, 3.79, 8.775], [-0.691, 3.797, 9.084], [-7.687, 3.784, 9.165], [0.024, 1.166, 9.166], [-3.061, 3.812, 9.167], [-2.487, 1.254, 9.255], [-5.294, 3.728, 9.352], [-4.554, 1.7, 10.395], [-6.912, 4.955, 10.838], [0.183, 3.842, 11.171], [-1.026, 1.292, 11.194], [-2.325, 3.531, 11.973], [-7.447, 2.646, 12.683], [-0.561, 5.851, 12.91], [-9.279, 4.498, 13.048], [1.883, 4.513, 13.135], [-4.703, 3.123, 13.073], [-3.382, 5.592, 13.279], [-6.06, 5.359, 13.653], [-1.321, 3.113, 14.45], [-6.435, 2.914, 15.136], [-9.153, 2.657, 15.188], [-4.267, 1.45, 15.217], [-8.056, 5.283, 15.416], [0.711, 5.269, 15.518], [-4.754, 5.029, 16.377], [-0.074, 2.079, 16.99], [-2.763, 2.287, 17.191], [-7.735, 3.352, 17.334], [-1.488, 4.628, 17.064], [-5.326, 1.956, 17.791], [1.756, 4.416, 18.19], [-3.474, 4.385, 19.022]]}, "structure_relaxed_in_r2scan": {"lattice_angstrom": [[2.518, 5.035, 0.0], [-10.071, 2.518, 0.0], [-3.148, 0.491, 31.531]], "species": ["Pd", "Pd", "Pd", "Pd", "Pd", "Pd", "Pd", "Pd", "Pd", "La", "La", "O", "O", "O", "O", "O", "O", "O", "O", "O", "C", "C", "C", "C", "C", "C", "C", "C", "C", "C", "C", "C", "C", "C", "C", "C", "C", "C", "C", "C", "C", "C", "C", "C", "C", "C", "C", "C", "C", "C", "C", "C", "C", "C", "C", "C", "C", "C", "C", "C", "C", "C", "C", "C", "C", "C", "C", "C", "C", "C", "C", "C", "C", "C", "C", "C", "C", "C", "C", "C", "C", "C", "C", "C", "C", "C", "C", "C", "C", "C", "C", "C", "C", "C", "C", "C", "C", "C", "C", "C", "C", "C", "C", "C", "C", "C", "C", "C", "C", "C", "C", "C", "C", "C", "C", "C", "C", "C", "C", "C", "C", "C", "C", "C", "C", "C", "C", "C", "C", "C", "C", "C", "C", "C", "C", "C", "C", "C", "C", "C", "C", "C", "C", "C", "C", "C", "C", "C", "C", "C", "C", "C", "C", "C", "C", "C", "C", "C", "C", "C", "C", "C", "C", "C", "C", "C", "C", "C", "C", "C", "C", "C", "C", "C", "C", "C", "C", "C", "C", "C", "C", "C", "O", "O", "O", "O", "O", "O", "O", "O", "O", "La", "La", "Pd", "Pd", "Pd", "Pd", "Pd", "Pd", "Pd", "Pd", "Pd", "Pd", "La", "Pd", "Pd", "Pd", "Pd", "Pd", "La", "Pd", "Pd", "Pd", "Pd", "Pd", "La", "Pd"], "cartesian_positions_angstrom": [[-4.328, 1.285, -12.21], [-2.915, 3.712, -12.212], [-8.269, 4.913, -12.165], [0.089, 0.037, -12.014], [-5.839, 3.694, -12.002], [-4.128, 5.781, -10.978], [-7.971, 3.067, -10.31], [-1.557, 4.72, -10.119], [-6.722, 5.715, -10.136], [-1.429, 1.617, -10.295], [-4.922, 2.927, -9.403], [-2.695, 2.441, -8.459], [-8.052, 5.119, -8.292], [-6.941, 2.51, -8.341], [-0.352, 2.527, -8.242], [-9.098, 2.525, -7.924], [-5.692, 4.877, -8.187], [1.155, 5.067, -7.887], [-3.514, 5.058, -7.895], [-1.218, 5.011, -7.87], [2.416, 5.038, -7.078], [-7.664, 5.053, -7.14], [-7.672, 2.518, -7.26], [-4.876, 5.021, -7.177], [-2.993, 2.496, -7.1], [-0.115, 2.514, -7.058], [-0.024, 5.034, -7.059], [-2.444, 5.033, -7.039], [-4.585, 2.51, -7.002], [-7.586, 6.289, -6.239], [-7.575, 3.774, -6.325], [-0.054, 1.256, -6.221], [-5.023, 6.302, -6.322], [-2.532, 3.763, -6.216], [-2.576, 1.254, -6.209], [-4.936, 3.77, -6.235], [-0.012, 3.767, -6.214], [-4.961, 1.277, -6.198], [-6.285, 6.287, -5.383], [-8.82, 3.774, -5.36], [-6.274, 3.774, -5.408], [1.25, 3.761, -5.324], [-1.295, 1.27, -5.333], [-3.762, 6.328, -5.38], [-1.274, 3.748, -5.328], [-3.76, 3.813, -5.288], [-3.774, 1.229, -5.27], [-6.292, 5.032, -4.485], [1.247, 5.032, -4.448], [-8.807, 2.512, -4.471], [-8.815, 5.026, -4.45], [-6.293, 2.528, -4.48], [-1.266, 2.51, -4.441], [-3.771, 5.06, -4.444], [-3.768, 2.522, -4.422], [-1.261, 5.017, -4.424], [-7.553, 2.518, -3.561], [-7.553, 5.036, -3.561], [-5.036, 2.518, -3.561], [-5.036, 5.036, -3.561], [-2.518, 2.518, -3.561], [-2.518, 5.036, -3.561], [0.0, 0.0, -3.561], [0.0, 2.518, -3.561], [0.0, 5.036, -3.561], [-7.553, 3.777, -2.67], [-7.553, 6.294, -2.67], [-5.036, 3.777, -2.67], [-5.036, 6.294, -2.67], [-2.518, 3.777, -2.67], [-5.036, 1.259, -2.67], [0.0, 1.259, -2.67], [0.0, 3.777, -2.67], [-2.518, 1.259, -2.67], [-3.777, 6.294, -1.78], [-6.294, 3.777, -1.78], [-3.777, 1.259, -1.78], [-3.777, 3.777, -1.78], [-1.259, 1.259, -1.78], [-1.259, 3.777, -1.78], [-6.294, 6.294, -1.78], [-8.812, 3.777, -1.78], [1.259, 3.777, -1.78], [-6.294, 2.518, -0.89], [-6.294, 5.036, -0.89], [-3.777, 2.518, -0.89], [-3.777, 5.036, -0.89], [-1.259, 2.518, -0.89], [-1.259, 5.036, -0.89], [-8.812, 2.518, -0.89], [1.259, 2.518, -0.89], [1.259, 5.036, -0.89], [-2.518, 5.036, 0.0], [-5.036, 2.518, 0.0], [0.0, 5.036, 0.0], [-2.518, 2.518, 0.0], [0.0, 0.0, 0.0], [0.0, 2.518, 0.0], [-5.036, 5.036, 0.0], [-7.553, 2.518, 0.0], [-7.553, 5.036, 0.0], [-2.518, 6.294, 0.89], [-5.036, 3.777, 0.89], [-2.518, 1.259, 0.89], [-2.518, 3.777, 0.89], [0.0, 1.259, 0.89], [0.0, 3.777, 0.89], [-5.036, 6.294, 0.89], [-7.553, 3.777, 0.89], [-7.553, 6.294, 0.89], [-1.259, 3.777, 1.78], [-3.777, 1.259, 1.78], [1.259, 3.777, 1.78], [-1.259, 1.259, 1.78], [-6.294, 6.294, 1.78], [-8.812, 3.777, 1.78], [-3.777, 3.777, 1.78], [-3.777, 6.294, 1.78], [-6.294, 3.777, 1.78], [-1.259, 5.036, 2.67], [-3.777, 2.518, 2.67], [1.259, 5.036, 2.67], [-1.259, 2.518, 2.67], [-8.812, 2.518, 2.67], [1.259, 2.518, 2.67], [-3.777, 5.036, 2.67], [-6.294, 2.518, 2.67], [-6.294, 5.036, 2.67], [0.0, 2.518, 3.561], [0.0, 5.036, 3.561], [-7.553, 5.036, 3.561], [0.0, 0.0, 3.561], [-5.036, 5.036, 3.561], [-7.553, 2.518, 3.561], [-2.518, 2.518, 3.561], [-2.518, 5.036, 3.561], [-5.036, 2.518, 3.561], [-7.553, 3.781, 4.434], [-5.034, 6.291, 4.431], [-5.038, 3.77, 4.442], [-7.556, 6.301, 4.442], [-0.0, 1.267, 4.453], [-0.0, 3.778, 4.462], [-2.52, 6.283, 4.456], [-2.519, 1.263, 4.468], [-2.52, 3.772, 4.467], [-6.296, 3.774, 5.305], [-6.286, 6.308, 5.303], [-8.804, 3.787, 5.327], [-3.786, 6.271, 5.325], [1.262, 3.779, 5.347], [-3.79, 3.762, 5.355], [-1.255, 1.271, 5.363], [-1.258, 3.78, 5.375], [-3.783, 1.254, 5.375], [-6.308, 2.491, 6.17], [-6.287, 5.057, 6.162], [-8.793, 2.539, 6.197], [-8.787, 5.029, 6.235], [1.271, 5.045, 6.235], [-3.804, 5.001, 6.242], [-3.82, 2.521, 6.272], [-1.252, 2.531, 6.277], [-1.263, 5.029, 6.283], [-7.49, 5.033, 7.069], [-7.533, 2.524, 7.072], [-7.511, 7.558, 7.086], [-5.094, 5.02, 7.117], [-5.128, 2.512, 7.142], [-2.547, 5.044, 7.167], [0.051, 2.523, 7.17], [0.039, 5.036, 7.188], [-2.544, 2.525, 7.194], [-7.468, 6.296, 7.916], [-5.065, 6.301, 7.932], [-7.192, 3.776, 7.936], [0.032, 1.24, 7.973], [-2.656, 6.303, 7.981], [-5.53, 3.768, 8.006], [-2.552, 1.263, 8.021], [-2.644, 3.792, 8.035], [0.152, 3.772, 8.107], [-6.262, 6.326, 8.745], [-3.922, 6.287, 8.761], [1.528, 3.772, 8.774], [-0.675, 3.77, 9.102], [-7.652, 3.786, 9.19], [0.066, 1.178, 9.175], [-3.043, 3.822, 9.18], [-2.466, 1.27, 9.265], [-5.274, 3.744, 9.345], [-4.494, 1.68, 10.386], [-6.843, 4.939, 10.852], [0.195, 3.858, 11.099], [-0.987, 1.289, 11.17], [-2.277, 3.495, 12.086], [-7.556, 2.633, 12.831], [-0.585, 5.814, 12.874], [-9.308, 4.582, 12.995], [1.925, 4.549, 13.108], [-4.728, 3.059, 13.024], [-3.412, 5.57, 13.267], [-6.071, 5.296, 13.643], [-1.384, 3.04, 14.583], [-6.377, 2.931, 15.188], [-9.156, 2.703, 15.2], [-4.265, 1.377, 15.22], [-8.078, 5.296, 15.335], [0.67, 5.202, 15.484], [-4.679, 5.038, 16.428], [-0.073, 2.116, 17.034], [-2.768, 2.154, 17.299], [-7.701, 3.504, 17.33], [-1.49, 4.599, 17.178], [-5.372, 2.047, 17.679], [1.884, 4.358, 18.048], [-3.327, 4.642, 19.164]]}}, {"contact_face": "(20-21)", "contact_strains_percent": [0.0, -5.8], "area_angstrom2": 50.7, "formula": "C144La7O16Pd30", "electron_barrier_eV": 3.4, "hole_barrier_eV": 1.9, "interface_energy_J_per_m2": -2.01, "k_mesh": [6, 4, 1], "largest_force_eV_per_angstrom": 0.298, "relaxation_settled": true, "thickest_mixed_layer_angstrom": 0.0, "contact_atoms": 37, "contact_atoms_over_3.6_angstrom_from_the_semiconductors": 30, "structure_from_the_learned_potential": {"lattice_angstrom": [[-5.035, 0.0, 0.0], [-2.518, -10.071, 0.0], [0.525, -0.48, 32.758]], "species": ["Pd", "Pd", "Pd", "Pd", "Pd", "Pd", "Pd", "Pd", "Pd", "La", "La", "O", "O", "O", "O", "O", "O", "O", "O", "C", "C", "C", "C", "C", "C", "C", "C", "C", "C", "C", "C", "C", "C", "C", "C", "C", "C", "C", "C", "C", "C", "C", "C", "C", "C", "C", "C", "C", "C", "C", "C", "C", "C", "C", "C", "C", "C", "C", "C", "C", "C", "C", "C", "C", "C", "C", "C", "C", "C", "C", "C", "C", "C", "C", "C", "C", "C", "C", "C", "C", "C", "C", "C", "C", "C", "C", "C", "C", "C", "C", "C", "C", "C", "C", "C", "C", "C", "C", "C", "C", "C", "C", "C", "C", "C", "C", "C", "C", "C", "C", "C", "C", "C", "C", "C", "C", "C", "C", "C", "C", "C", "C", "C", "C", "C", "C", "C", "C", "C", "C", "C", "C", "C", "C", "C", "C", "C", "C", "C", "C", "C", "C", "C", "C", "C", "C", "C", "C", "C", "C", "C", "C", "C", "C", "C", "C", "C", "C", "C", "C", "C", "C", "C", "O", "O", "O", "O", "O", "O", "O", "O", "La", "Pd", "Pd", "Pd", "Pd", "Pd", "La", "Pd", "Pd", "Pd", "Pd", "Pd", "La", "Pd", "Pd", "Pd", "Pd", "Pd", "La", "Pd", "Pd", "Pd", "Pd", "Pd", "La", "Pd"], "cartesian_positions_angstrom": [[-3.371, -0.348, -13.891], [-2.206, -5.061, -12.76], [-1.607, -2.322, -12.673], [-3.24, -9.796, -12.632], [-4.239, -6.966, -12.262], [-4.059, -1.741, -11.558], [-4.95, -4.447, -11.461], [-5.719, -9.17, -11.457], [-2.498, -3.742, -10.48], [-2.054, -6.745, -10.194], [-1.27, -0.819, -9.911], [-7.477, -10.042, -8.378], [-5.04, -10.065, -8.341], [-2.449, -5.049, -8.325], [-5.007, -5.054, -8.314], [-3.505, -7.544, -7.986], [-6.048, -7.524, -7.97], [-3.762, -2.545, -7.916], [-1.25, -2.508, -7.908], [-7.13, -10.067, -7.109], [-5.441, -10.068, -7.084], [-5.017, -5.045, -7.097], [-2.507, -5.035, -7.088], [-5.009, -2.51, -7.081], [-2.544, -2.511, -7.073], [-5.153, -7.567, -7.054], [-2.63, -7.567, -7.055], [-4.994, -1.252, -6.234], [-2.518, -3.775, -6.236], [-5.066, -8.817, -6.236], [-5.031, -3.771, -6.24], [-2.559, -1.257, -6.223], [-2.51, -6.298, -6.244], [-2.471, -8.818, -6.24], [-5.026, -6.308, -6.237], [-1.26, -1.234, -5.378], [-3.784, -8.837, -5.373], [-1.254, -3.774, -5.339], [-3.779, -3.779, -5.33], [-3.78, -6.3, -5.328], [-6.299, -6.289, -5.326], [-3.777, -1.285, -5.305], [-6.295, -8.782, -5.303], [-3.776, -10.074, -4.466], [-1.259, -2.505, -4.466], [-3.776, -7.569, -4.46], [-1.256, -5.027, -4.451], [-3.777, -5.034, -4.448], [-6.292, -10.072, -4.439], [-3.777, -2.522, -4.432], [-6.293, -7.548, -4.432], [-5.036, -10.071, -3.561], [-5.036, -7.553, -3.561], [-5.036, -5.036, -3.561], [-2.518, -10.071, -3.561], [-2.518, -7.553, -3.561], [-2.518, -5.036, -3.561], [-2.518, -2.518, -3.561], [-5.036, -2.518, -3.561], [-5.036, -8.812, -2.67], [-5.036, -6.294, -2.67], [-5.036, -3.777, -2.67], [-2.518, -8.812, -2.67], [-2.518, -6.294, -2.67], [-2.518, -3.777, -2.67], [-2.518, -1.259, -2.67], [-5.036, -1.259, -2.67], [-1.259, -1.259, -1.78], [-3.777, -8.812, -1.78], [-3.777, -6.294, -1.78], [-3.777, -1.259, -1.78], [-6.294, -8.812, -1.78], [-6.294, -6.294, -1.78], [-1.259, -3.777, -1.78], [-3.777, -3.777, -1.78], [-3.777, -10.071, -0.89], [-3.777, -7.553, -0.89], [-3.777, -5.036, -0.89], [-3.777, 0.0, -0.89], [-6.294, -7.553, -0.89], [-6.294, -5.036, -0.89], [-1.259, -2.518, -0.89], [-3.777, -2.518, -0.89], [-5.036, -2.518, 0.0], [-2.518, -10.071, 0.0], [-2.518, -7.553, 0.0], [-2.518, -2.518, 0.0], [-5.036, -10.071, 0.0], [-5.036, -7.553, 0.0], [-5.036, -5.036, 0.0], [-2.518, -5.036, 0.0], [-5.036, -1.259, 0.89], [-2.518, -8.812, 0.89], [-2.518, -6.294, 0.89], [-2.518, -1.259, 0.89], [-5.036, -8.812, 0.89], [-5.036, -6.294, 0.89], [-5.036, -3.777, 0.89], [-2.518, -3.777, 0.89], [-3.777, -3.777, 1.78], [-3.777, -1.259, 1.78], [-6.294, -8.812, 1.78], [-1.259, -3.777, 1.78], [-1.259, -1.259, 1.78], [-3.777, -8.812, 1.78], [-3.777, -6.294, 1.78], [-6.294, -6.294, 1.78], [-3.777, -2.518, 2.67], [-6.294, -10.071, 2.67], [-6.294, -7.553, 2.67], [-1.259, -2.518, 2.67], [-3.777, -10.071, 2.67], [-3.777, -7.553, 2.67], [-3.777, -5.036, 2.67], [-1.259, -5.036, 2.67], [-2.518, -5.036, 3.561], [-2.518, -2.518, 3.561], [-5.036, -10.071, 3.561], [-5.036, -5.036, 3.561], [-5.036, -2.518, 3.561], [-2.518, -10.071, 3.561], [-2.518, -7.553, 3.561], [-5.036, -7.553, 3.561], [-2.518, -3.77, 4.447], [-5.038, -6.297, 4.445], [-2.53, -6.302, 4.445], [-5.036, -3.774, 4.446], [-2.523, -1.26, 4.45], [-5.042, -1.257, 4.448], [-2.522, -8.81, 4.459], [-5.036, -8.813, 4.451], [-6.301, -6.293, 5.318], [-3.784, -1.271, 5.322], [-1.259, -3.767, 5.332], [-3.777, -3.777, 5.333], [-6.293, -8.821, 5.33], [-3.784, -6.309, 5.352], [-1.263, -1.253, 5.351], [-3.783, -8.814, 5.361], [-1.262, -5.029, 6.197], [-3.78, -5.04, 6.204], [-6.295, -7.537, 6.199], [-3.782, -0.037, 6.197], [-3.782, -2.521, 6.228], [-1.258, -2.511, 6.23], [-3.785, -10.047, 6.267], [-3.784, -7.58, 6.272], [-2.517, -5.028, 7.096], [-5.044, -5.031, 7.095], [-2.517, -2.52, 7.123], [-5.04, -2.524, 7.13], [-2.566, -0.009, 7.129], [-5.0, -0.008, 7.129], [-5.087, -7.568, 7.156], [-2.475, -7.568, 7.152], [-5.069, -6.283, 7.939], [-2.488, -6.28, 7.938], [-2.512, -3.788, 7.965], [-5.044, -3.794, 7.975], [-2.522, -1.256, 7.989], [-5.043, -1.257, 7.986], [-5.46, -8.838, 8.016], [-7.13, -8.836, 8.018], [-3.769, -3.829, 8.792], [-1.265, -3.828, 8.796], [-1.259, -1.228, 8.812], [-3.78, -1.255, 8.824], [-5.013, -6.192, 9.162], [-2.497, -6.199, 9.17], [-5.049, -8.872, 9.28], [-2.513, -8.883, 9.283], [-3.776, -7.6, 10.694], [-3.743, -2.113, 11.1], [-2.674, -4.547, 11.302], [-6.355, -9.389, 11.218], [-5.329, -3.957, 12.484], [-6.214, -6.565, 12.16], [-1.25, -1.213, 12.066], [-3.717, -6.031, 13.338], [-2.445, -8.482, 13.601], [-2.899, -3.357, 13.665], [-3.815, -0.854, 13.698], [-4.958, -8.61, 13.394], [-6.268, -5.684, 14.849], [-3.765, -10.271, 15.172], [-2.886, -2.12, 16.155], [-3.952, -7.523, 15.674], [-5.379, -2.706, 15.005], [-3.763, -4.725, 15.996], [-6.284, -9.322, 16.512], [-1.21, -4.044, 17.301], [-2.335, -6.547, 17.568], [-0.505, -1.436, 17.571], [-4.849, -6.316, 18.08], [-3.746, -8.844, 18.093], [-3.689, -3.676, 18.783], [-6.261, -8.168, 19.418]]}, "structure_relaxed_in_r2scan": {"lattice_angstrom": [[-5.035, 0.0, 0.0], [-2.518, -10.071, 0.0], [0.557, -0.735, 32.845]], "species": ["Pd", "Pd", "Pd", "Pd", "Pd", "Pd", "Pd", "Pd", "Pd", "La", "La", "O", "O", "O", "O", "O", "O", "O", "O", "C", "C", "C", "C", "C", "C", "C", "C", "C", "C", "C", "C", "C", "C", "C", "C", "C", "C", "C", "C", "C", "C", "C", "C", "C", "C", "C", "C", "C", "C", "C", "C", "C", "C", "C", "C", "C", "C", "C", "C", "C", "C", "C", "C", "C", "C", "C", "C", "C", "C", "C", "C", "C", "C", "C", "C", "C", "C", "C", "C", "C", "C", "C", "C", "C", "C", "C", "C", "C", "C", "C", "C", "C", "C", "C", "C", "C", "C", "C", "C", "C", "C", "C", "C", "C", "C", "C", "C", "C", "C", "C", "C", "C", "C", "C", "C", "C", "C", "C", "C", "C", "C", "C", "C", "C", "C", "C", "C", "C", "C", "C", "C", "C", "C", "C", "C", "C", "C", "C", "C", "C", "C", "C", "C", "C", "C", "C", "C", "C", "C", "C", "C", "C", "C", "C", "C", "C", "C", "C", "C", "C", "C", "C", "C", "O", "O", "O", "O", "O", "O", "O", "O", "La", "Pd", "Pd", "Pd", "Pd", "Pd", "La", "Pd", "Pd", "Pd", "Pd", "Pd", "La", "Pd", "Pd", "Pd", "Pd", "Pd", "La", "Pd", "Pd", "Pd", "Pd", "Pd", "La", "Pd"], "cartesian_positions_angstrom": [[-3.322, -0.229, -14.066], [-2.072, -4.819, -12.773], [-1.544, -2.108, -12.775], [-3.114, -9.621, -12.736], [-4.277, -6.5, -12.49], [-3.96, -1.431, -11.634], [-4.873, -4.028, -11.44], [-5.518, -8.926, -11.724], [-2.448, -3.471, -10.482], [-1.3, -6.221, -10.168], [-1.261, -0.656, -9.949], [-7.52, -10.057, -8.348], [-5.08, -10.058, -8.35], [-2.493, -5.059, -8.362], [-5.095, -5.078, -8.364], [-3.776, -7.586, -7.9], [-6.299, -7.54, -7.92], [-3.773, -2.551, -7.93], [-1.268, -2.488, -7.924], [-7.145, -10.068, -7.089], [-5.448, -10.066, -7.088], [-5.003, -5.053, -7.116], [-2.565, -5.042, -7.106], [-5.012, -2.511, -7.094], [-2.546, -2.508, -7.086], [-5.024, -7.569, -7.078], [-2.53, -7.57, -7.076], [-5.001, -1.258, -6.238], [-2.525, -3.778, -6.254], [-5.074, -8.817, -6.228], [-5.034, -3.782, -6.265], [-2.563, -1.256, -6.233], [-2.524, -6.3, -6.245], [-2.48, -8.818, -6.227], [-5.03, -6.302, -6.246], [-1.263, -1.239, -5.379], [-3.776, -8.835, -5.37], [-1.259, -3.776, -5.353], [-3.781, -3.774, -5.341], [-3.777, -6.308, -5.337], [-6.292, -6.299, -5.344], [-3.784, -1.293, -5.304], [-6.295, -8.781, -5.299], [-3.775, -10.073, -4.466], [-1.259, -2.51, -4.465], [-3.776, -7.564, -4.456], [-1.26, -5.038, -4.462], [-3.777, -5.038, -4.458], [-6.296, -10.074, -4.438], [-3.777, -2.528, -4.431], [-6.296, -7.543, -4.432], [-5.036, -10.071, -3.561], [-5.036, -7.553, -3.561], [-5.036, -5.036, -3.561], [-2.518, -10.071, -3.561], [-2.518, -7.553, -3.561], [-2.518, -5.036, -3.561], [-2.518, -2.518, -3.561], [-5.036, -2.518, -3.561], [-5.036, -8.812, -2.67], [-5.036, -6.294, -2.67], [-5.036, -3.777, -2.67], [-2.518, -8.812, -2.67], [-2.518, -6.294, -2.67], [-2.518, -3.777, -2.67], [-2.518, -1.259, -2.67], [-5.036, -1.259, -2.67], [-1.259, -1.259, -1.78], [-3.777, -8.812, -1.78], [-3.777, -6.294, -1.78], [-3.777, -1.259, -1.78], [-6.294, -8.812, -1.78], [-6.294, -6.294, -1.78], [-1.259, -3.777, -1.78], [-3.777, -3.777, -1.78], [-3.777, -10.071, -0.89], [-3.777, -7.553, -0.89], [-3.777, -5.036, -0.89], [-3.777, 0.0, -0.89], [-6.294, -7.553, -0.89], [-6.294, -5.036, -0.89], [-1.259, -2.518, -0.89], [-3.777, -2.518, -0.89], [-5.036, -2.518, 0.0], [-2.518, -10.071, 0.0], [-2.518, -7.553, 0.0], [-2.518, -2.518, 0.0], [-5.036, -10.071, 0.0], [-5.036, -7.553, 0.0], [-5.036, -5.036, 0.0], [-2.518, -5.036, 0.0], [-5.036, -1.259, 0.89], [-2.518, -8.812, 0.89], [-2.518, -6.294, 0.89], [-2.518, -1.259, 0.89], [-5.036, -8.812, 0.89], [-5.036, -6.294, 0.89], [-5.036, -3.777, 0.89], [-2.518, -3.777, 0.89], [-3.777, -3.777, 1.78], [-3.777, -1.259, 1.78], [-6.294, -8.812, 1.78], [-1.259, -3.777, 1.78], [-1.259, -1.259, 1.78], [-3.777, -8.812, 1.78], [-3.777, -6.294, 1.78], [-6.294, -6.294, 1.78], [-3.777, -2.518, 2.67], [-6.294, -10.071, 2.67], [-6.294, -7.553, 2.67], [-1.259, -2.518, 2.67], [-3.777, -10.071, 2.67], [-3.777, -7.553, 2.67], [-3.777, -5.036, 2.67], [-1.259, -5.036, 2.67], [-2.518, -5.036, 3.561], [-2.518, -2.518, 3.561], [-5.036, -10.071, 3.561], [-5.036, -5.036, 3.561], [-5.036, -2.518, 3.561], [-2.518, -10.071, 3.561], [-2.518, -7.553, 3.561], [-5.036, -7.553, 3.561], [-2.518, -3.772, 4.445], [-5.031, -6.296, 4.455], [-2.519, -6.296, 4.454], [-5.031, -3.772, 4.443], [-2.515, -1.259, 4.45], [-5.042, -1.26, 4.448], [-2.519, -8.811, 4.456], [-5.034, -8.812, 4.455], [-6.293, -6.287, 5.33], [-3.78, -1.267, 5.323], [-1.256, -3.77, 5.324], [-3.775, -3.779, 5.336], [-6.293, -8.814, 5.335], [-3.774, -6.305, 5.366], [-1.259, -1.251, 5.356], [-3.777, -8.807, 5.362], [-1.259, -5.017, 6.203], [-3.778, -5.034, 6.226], [-6.292, -7.534, 6.205], [-3.778, -0.034, 6.198], [-3.777, -2.518, 6.226], [-1.259, -2.516, 6.226], [-3.777, -10.045, 6.266], [-3.776, -7.581, 6.29], [-2.506, -5.027, 7.107], [-5.048, -5.033, 7.112], [-2.515, -2.51, 7.123], [-5.04, -2.511, 7.126], [-2.556, 0.009, 7.124], [-4.999, 0.01, 7.126], [-5.082, -7.562, 7.16], [-2.465, -7.562, 7.158], [-5.112, -6.282, 7.967], [-2.437, -6.273, 7.957], [-2.51, -3.779, 7.964], [-5.043, -3.785, 7.971], [-2.523, -1.24, 7.978], [-5.03, -1.239, 7.981], [-5.45, -8.83, 8.013], [-7.135, -8.826, 8.017], [-3.773, -3.825, 8.779], [-1.267, -3.804, 8.792], [-1.258, -1.209, 8.795], [-3.774, -1.242, 8.827], [-5.036, -6.198, 9.205], [-2.57, -6.19, 9.196], [-5.042, -8.89, 9.277], [-2.497, -8.882, 9.284], [-3.781, -7.603, 10.653], [-3.72, -2.159, 11.196], [-2.669, -4.606, 11.266], [-6.296, -9.427, 11.261], [-5.337, -4.005, 12.473], [-6.204, -6.618, 12.152], [-1.228, -1.241, 12.092], [-3.69, -6.054, 13.346], [-2.479, -8.542, 13.543], [-2.894, -3.397, 13.669], [-3.782, -0.875, 13.751], [-4.998, -8.596, 13.524], [-6.231, -5.732, 14.855], [-3.72, -10.293, 15.217], [-2.855, -2.142, 16.167], [-3.79, -7.55, 15.683], [-5.362, -2.747, 15.005], [-3.719, -4.735, 15.964], [-6.249, -9.304, 16.539], [-1.188, -4.055, 17.302], [-2.439, -6.495, 17.711], [-0.383, -1.484, 17.557], [-4.952, -6.41, 17.903], [-3.729, -8.891, 18.166], [-3.648, -3.781, 18.792], [-6.269, -8.165, 19.434]]}}], "notes_on_the_results": {"notes": ["the search could add or remove atoms at the chemical potentials given, as if from a reservoir, and the interface energy includes what that gained; had the two crystals been their only source, with pure elements left over, the same cells would give −1.87 J/m², or less if those elements reacted in turn"]}, "run_times": ["structure search with the learned potential PET-MAD, 3 runs (197 to 221 atoms): 1,228 to 1,624 s each on 16 vCPUs (AMD EPYC, Intel Xeon).", "r²SCAN relaxation in our DFT code, 3 runs (197 to 221 atoms): 576 to 825 s each on 16 vCPUs (AMD EPYC).", "r²SCAN single point in our DFT code, 3 runs (197 to 221 atoms): 798 to 1,773 s each on 16 vCPUs (AMD EPYC, Intel Xeon)."]}